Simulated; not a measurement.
{"formula": "Li2B4O7", "space_group": "I4_1cd", "property": "the elastic constants, and the bulk, shear and Young's moduli", "method": {"name": "small strains, starting from the crystal as relaxed in PBE+D3", "program": "our DFT code", "run_in": "PBE+D3", "as_run": ["Our DFT code strained the relaxed crystal, in PBE+D3."], "by_quantity": ["bulk modulus: PBE+D3, Hill's mean"], "in_general": "The cell is strained slightly along each independent direction, its atoms are relaxed, and the elastic constants are read from the stresses, in the ground state's own method and magnetic order. The moduli are Hill's means for a dense polycrystal at 0 K. They say how a perfect crystal gives at first, and nothing of when it yields or breaks. Our DFT code, VASP or ABINIT gives the forces and stresses, and our own scripts fit the constants to them. Outside our DFT code they also relax the atoms, and they correct VASP's stress for its cutoff."}, "notes": ["Our DFT code strained the relaxed crystal, in PBE+D3."], "structure": {"cell": {"a": 9.467, "c": 10.44}, "sites": [["Li", "16b", 0.1551, 0.1707, 0], ["B", "16b", 0.0527, 0.1125, 0.7389], ["B", "16b", 0.0862, 0.3317, 0.6076], ["O", "8a", 0, 0, 0.158], ["O", "16b", 0.0576, 0.3433, 0.0876], ["O", "16b", 0.068, 0.1786, 0.3121], ["O", "16b", 0.1378, 0.2187, 0.6731]], "relaxed_in": "PBE+D3", "starting_structure": "a measured one from the Crystallography Open Database"}, "values": {"bulk_modulus_in_GPa": 38, "shear_modulus_in_GPa": 44, "Young's_modulus_in_GPa": 95}, "notes_on_the_results": {"notes": ["Elastic constants in GPa (atoms relaxed under strains of about 1%, x along a and y in the plane of a and b): C₁₁ = 126, C₁₂ = −4.3, C₁₃ = 22.3, C₃₃ = 41.8, C₄₄ = 53.8, C₆₆ = 54.7.", "A polycrystal, by Hill's mean: bulk modulus 38.5 GPa, shear modulus 43.6 GPa, Young's modulus 95.0 GPa, Poisson's ratio 0.09."]}, "run_times": {"this_calculation": ["Our DFT code, PBE+D3 relaxation in a fixed cell for the elastic constants, 5 runs (52 atoms, 45 k-points): from 33 s (3 steps) to 2.1 min (9 steps) on 16 vCPUs, summing to 6.7 min."]}}